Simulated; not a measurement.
{"reaction": "[Sc(NEtMe)3]2 → 2 Sc(NEtMe)3", "what": "Splitting the dimer of tris(ethylmethylamido)scandium, in the gas", "ligands": {"NEtMe": "ethylmethylamido"}, "about": "Each species is calculated as one uncharged molecule in vacuum, in its lowest form found, whatever its form in a real solid, liquid or vapour. Molecules are chosen to fill series, and some have never been made.", "series": ["Splitting the dimer of M(NEtMe)3, in the gas", "Splitting the dimer of ScZ3, in the gas"], "method": {"program": "The DFT code, in Gaussian basis sets, with all electrons and scalar relativity (X2C).", "structures": "Shapes, conformers and spins were searched with the learned potential OrbMol-v2. The lowest few of each spin were then relaxed in PBE0-D3(BJ), which also gave the harmonic vibrations. That used x2c-TZVPPall on C and H, and the energies' basis on other atoms.", "energies": "Single points on those structures, each with a search for lower electronic states, in x2c-TZVPPall (quadruple zeta from K on) with added diffuse functions, and with no counterpoise correction. Open shells are unrestricted, and so is a singlet where that lowers it. Each species has the spin that is lowest in ωB97M-V, which is the main method. ωB97M(2) is a double hybrid.", "thermal_terms": "An ideal gas at 1 bar, of rigid rotors with PBE0-D3(BJ)'s unscaled harmonic vibrations. The entropy of modes under about 100 cm⁻¹ is damped by Grimme's formula. Only one conformer counts, so entropies and free energies of floppy molecules are rough. All the methods share these terms, and the spin–orbit shift.", "charges_and_bond_orders": "Intrinsic charges and spin populations come from the DFT code's own form of intrinsic atomic orbitals, and bond orders are Wiberg–Mayer indices in similar orbitals.", "spin_orbit_coupling": "Only degenerate radicals' first-order lowering is counted, from their PBE0 orbitals, or for a free atom from the DFT code's built-in PBE atom."}, "check_against_measurements": "This reaction counts as unchecked, as the check had too few cases like it. On 20 measured enthalpies of splitting dimers (halides of Li, Na, K, Al, Ga, In, Sn and Fe, and Al2Me6), ωB97M-V is off by a mean of 5 kJ/mol (3.1%), and passes the marks that were set beforehand.", "check_of_the_search": "Of 139 random reactions that were searched again, with 2.5 times the effort and other random starts, 0 of 263 species and 2 of 32 saddles came out over 4 kJ/mol lower. The largest fall in a barrier was 41 kJ/mol (13%). The reaction enthalpies moved by a mean of 0.1 kJ/mol (0.04%). That leaves out 1 whose repeat hadn't ended.", "products_less_reactants": {"enthalpy_at_298_K_kJ_per_mol": {"ωB97M-V": 253.1, "PBE0-D3(BJ)": 246.7, "r²SCAN-D4": 236.2, "ωB97M(2)": 256.4}, "agreement": "The 4 values agree on its sign. They span 20 kJ/mol, or 8% of ωB97M-V's.", "its_parts_kJ_per_mol": {"ωB97M-V electronic energy": 263.9, "spin–orbit shift": 0.0, "PBE0-D3(BJ) zero-point energy": -10.2, "heating to 298 K": -0.6}, "PBE0-D3(BJ)_entropy_at_298_K_J_per_mol_K": 223, "ωB97M-V_Gibbs_energy_at_1_bar_kJ_per_mol": {"298 K": 187, "500 K": 140, "700 K": 95}, "D3(BJ)_dispersion's_part_of_PBE0's_value_kJ_per_mol": 60.3}, "ceilings_on_the_rate": {"method": "A rough ceiling, as no path was searched: the equilibrium constant, times the rate at which the two products would rejoin if every collision of hard spheres 5 Å across did so, and at most kT/h. A barrier to rejoining, a change of spin or the need to line up makes the real rate lower, perhaps by powers of ten. It's the forward rate alone, in the high-pressure limit, so a small molecule at a reactor's pressure can be far slower, and a surface far faster. The rates aren't checked against measurements, and an error of 10 kJ/mol changes one 8-fold at 300 °C. The methods share their entropies, whose error can be tenfold too, and isn't in the spread.", "200 °C": {"log10_of_the_rate_per_s": {"ωB97M-V": -6.9, "PBE0-D3(BJ)": -6.2, "r²SCAN-D4": -5.0, "ωB97M(2)": -7.2}, "spread_across_methods_in_powers_of_ten": 2.2, "in_ωB97M-V": {"set_by": "the products' parting", "ΔH_kJ_per_mol": 250, "log10_of_the_prefactor_of_exp(−ΔH/RT)_per_s": 20.7}}, "300 °C": {"log10_of_the_rate_per_s": {"ωB97M-V": -2.0, "PBE0-D3(BJ)": -1.5, "r²SCAN-D4": -0.5, "ωB97M(2)": -2.3}, "spread_across_methods_in_powers_of_ten": 1.8, "in_ωB97M-V": {"set_by": "the products' parting", "ΔH_kJ_per_mol": 249, "log10_of_the_prefactor_of_exp(−ΔH/RT)_per_s": 20.6}}, "400 °C": {"log10_of_the_rate_per_s": {"ωB97M-V": 1.4, "PBE0-D3(BJ)": 1.9, "r²SCAN-D4": 2.7, "ωB97M(2)": 1.1}, "spread_across_methods_in_powers_of_ten": 1.6, "in_ωB97M-V": {"set_by": "the products' parting", "ΔH_kJ_per_mol": 247, "log10_of_the_prefactor_of_exp(−ΔH/RT)_per_s": 20.5}}}, "species": [{"species": "[Sc(NEtMe)3]2", "name": "tris(ethylmethylamido)scandium dimer", "formula": "C18H48N6Sc2", "spin": "singlet", "starts_relaxed": {"by the learned potential": 112, "by DFT, until clearly higher": 3}, "in_PBE0-D3(BJ)": {"bonds_to_the_centre": [{"ligand": "NEtMe", "count": 2, "distances_Å": {"Sc–N": 2.01}, "bond_order": 0.85, "relaxed_force_constant_N_per_m": 241, "ligand's_intrinsic_charge_e": -0.44}, {"ligand": "NEtMe", "count": 2, "distances_Å": {"Sc–N": 1.997}, "bond_order": 0.85, "relaxed_force_constant_N_per_m": 245, "ligand's_intrinsic_charge_e": -0.42}, {"ligand": "NEtMe", "count": 2, "binds": "bridging", "distances_Å": {"Sc–N": [2.19, 2.217]}, "sum_of_those_bonds'_orders": 0.93, "ligand's_intrinsic_charge_e": -0.4}], "angles_degrees": {"N–Sc–N": [86, 109, 114, 115, 116]}, "distance_between_the_centres_Å": 3.188, "bond_order_between_the_centres": 0.03, "centre's_charge_e": {"intrinsic": 1.26, "Bader": 1.97}, "dipole_moment_D": 0.64, "highest_filled_level_eV": -5.57, "orbital_gap_eV": 5.02, "zero_point_energy_kJ_per_mol": 1732.0, "entropy_at_298_K_J_per_mol_K": 969, "strongest_harmonic_infrared_bands_[cm⁻¹,km/mol]": [[2942, 401], [2949, 318], [2983, 188], [2998, 191], [3120, 185]], "atoms_Å": "Sc 0.000 0.000 0.000; C -3.503 -1.214 1.679; C -1.997 -1.327 1.891; N -1.249 -0.133 1.569; C -1.480 0.937 2.502; H -4.000 -2.157 1.918; H -3.944 -0.440 2.310; H -3.725 -0.965 0.638; H -1.620 -2.151 1.275; H -1.809 -1.622 2.937; H -2.515 1.312 2.498; H -0.843 1.798 2.277; H -1.254 0.637 3.538; C 0.723 -4.047 -0.990; C 0.972 -2.663 -1.575; N 0.058 -1.649 -1.124; C -1.282 -1.813 -1.629; H 1.467 -4.761 -1.351; H -0.262 -4.430 -1.266; H 0.777 -4.016 0.101; H 1.991 -2.357 -1.318; H 0.950 -2.734 -2.676; H -1.928 -0.983 -1.297; H -1.321 -1.810 -2.729; H -1.784 -2.727 -1.280; C 2.704 -1.354 1.484; C 3.002 -0.224 0.508; N 1.996 0.837 0.481; C 2.011 1.611 1.721; H 1.751 -1.842 1.254; H 2.656 -0.997 2.514; H 3.481 -2.119 1.432; H 3.091 -0.638 -0.500; H 3.988 0.203 0.746; H 1.616 1.063 2.584; H 1.402 2.516 1.617; H 3.028 1.937 1.978; Sc 1.913 2.260 -1.182; C 3.968 -0.547 -3.278; C 2.705 0.304 -3.226; N 2.900 1.674 -2.820; C 3.684 2.443 -3.747; H 3.725 -1.585 -3.517; H 4.489 -0.525 -2.318; H 4.661 -0.186 -4.039; H 2.214 0.258 -4.215; H 1.995 -0.178 -2.535; H 3.264 2.411 -4.766; H 3.716 3.490 -3.437; H 4.727 2.103 -3.822; C 1.576 5.714 1.144; C 2.652 4.975 0.357; N 2.157 4.193 -0.742; C 1.702 4.980 -1.859; H 2.014 6.280 1.970; H 1.031 6.419 0.513; H 0.850 5.010 1.559; H 3.193 4.313 1.043; H 3.396 5.707 0.002; H 1.388 4.329 -2.691; H 2.491 5.632 -2.266; H 0.835 5.618 -1.632; C -2.540 2.516 -0.572; C -1.057 2.824 -0.715; N -0.252 1.750 -1.307; C -0.659 1.498 -2.686; H -3.023 2.395 -1.543; H -2.691 1.600 0.005; H -3.046 3.333 -0.054; H -0.942 3.747 -1.302; H -0.649 3.057 0.275; H -0.622 2.415 -3.292; H 0.002 0.766 -3.151; H -1.679 1.105 -2.767"}}, {"species": "Sc(NEtMe)3", "name": "tris(ethylmethylamido)scandium", "formula": "C9H24N3Sc", "spin": "singlet", "starts_relaxed": {"by the learned potential": 48, "by DFT, until clearly higher": 2}, "in_PBE0-D3(BJ)": {"bonds_to_the_centre": [{"ligand": "NEtMe", "count": 3, "distances_Å": {"Sc–N": 2.017}, "bond_order": 0.86, "relaxed_force_constant_N_per_m": 235, "ligand's_intrinsic_charge_e": -0.43}], "angles_degrees": {"N–Sc–N": [118, 119, 120]}, "centre's_charge_e": {"intrinsic": 1.29, "Bader": 1.97}, "dipole_moment_D": 1.49, "highest_filled_level_eV": -5.49, "orbital_gap_eV": 4.8, "zero_point_energy_kJ_per_mol": 860.9, "entropy_at_298_K_J_per_mol_K": 596, "strongest_harmonic_infrared_bands_[cm⁻¹,km/mol]": [[1228, 112], [1257, 114], [2930, 208], [2940, 464], [2948, 416]], "atoms_Å": "Sc 0.000 0.000 0.000; C -2.063 -0.019 2.704; C -2.836 0.037 1.402; N -2.004 -0.039 0.227; C -2.829 -0.045 -0.958; H -2.740 0.086 3.554; H -1.543 -0.975 2.815; H -1.315 0.774 2.758; H -3.436 0.963 1.382; H -3.574 -0.784 1.391; H -3.480 0.842 -1.006; H -2.224 -0.041 -1.869; H -3.491 -0.925 -1.003; C 2.432 1.678 -1.646; C 1.849 0.576 -2.506; N 0.756 -0.100 -1.861; C 0.158 -1.084 -2.726; H 2.785 1.286 -0.689; H 3.269 2.166 -2.148; H 1.680 2.446 -1.436; H 1.515 1.006 -3.465; H 2.648 -0.139 -2.770; H 0.888 -1.833 -3.071; H -0.639 -1.638 -2.212; H -0.296 -0.641 -3.627; C 1.201 -1.826 1.499; C 1.627 -0.554 2.226; N 1.151 0.609 1.529; C 1.570 1.837 2.132; H 0.105 -1.943 1.474; H 1.604 -1.855 0.475; H 1.569 -2.723 1.994; H 1.250 -0.597 3.263; H 2.728 -0.556 2.303; H 1.202 1.947 3.165; H 1.198 2.694 1.564; H 2.668 1.930 2.176"}}], "notes_on_the_results": {"remarks": ["The dimer is bridged by 2 NEtMe."]}, "run_times": ["search over shapes, conformers and spins, with the learned potential OrbMol-v2, 2 runs (37 to 74 atoms): 328 to 1,832 s each on 4 vCPUs (AMD EPYC, Intel Xeon).", "PBE0-D3(BJ) relaxations and vibrations, in the DFT code (74 atoms): 204 s on one H200.", "single points in four functionals, with PBE0's charges and bond orders, in the DFT code (74 atoms): 62 s on one H200.", "PBE0-D3(BJ) relaxations and vibrations, in the DFT code (37 atoms): 733 s on 16 vCPUs (AMD EPYC).", "single points in four functionals, with PBE0's charges and bond orders, in the DFT code (37 atoms): 299 s on 16 vCPUs (AMD EPYC)."]}